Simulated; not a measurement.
{"formula": "BeGeAs2", "space_group": "I-42d", "property": "core-level shift in X-ray photoemission", "of": {"line": "As 3d", "reference": "arsenic, in space group 166"}, "method": {"name": "r²SCAN without spin–orbit coupling, with a core electron taken out of one atom in a supercell of 64 atoms, and the valence electrons relaxed (ΔSCF). Our own script subtracts the reference crystal's result", "program": "VASP 6.6.1, with our DFT code and pydefect 0.10.1 for a charged supercell's images", "known_error": "In our tests on 31 lines of mostly covalent crystals with a gap and no oxygen or halogen, it missed the measured shifts by 0.3 eV on average, usually too high, and by about 0.9 in diamond, AlN and ZnS, while in ionic oxides most shifts were about 1 eV too high."}, "notes": ["The hole leaves the supercell charged. The screening part includes a correction of +0.17 eV for its periodic images, with the electrons' permittivity of 11.1 to 11.2 that our DFT code gives in r²SCAN.", "Counted from the valence band's top, as the known error's measurements of such crystals are too, a shift tells as much of that top as of the atom's charge. Counted from the Fermi level, as most spectra are, the line would lie higher by up to that top's real distance from the conduction band. The top is r²SCAN's, whose error differs between kinds of state, so a small shift between two crystals with unlike tops may be the functional's.", "A positive shift is a higher binding energy than the reference's. The initial-state part is from the level's depth in the ground state, and the screening part is positive where the hole is screened less well than in the reference. Satellites, vibrations and surfaces are left out.", "The level's depth is from the crystal's own cell, and the screening part from two runs of the supercell with the same settings, with the hole and without. There the hole's atom is a species of its own, and the others may have softer PAW files.", "The reference was calculated at its measured structure."], "caution": "Some of these results are doubtful; see the notes after them.", "structure": {"cell": {"a": 5.4, "c": 10.849}, "sites": [["Be", "4a", 0, 0, 0], ["Ge", "4b", 0, 0, 0.5], ["As", "8d", 0.2217, 0.25, 0.125]], "relaxed_in": "r²SCAN", "starting_structure": "a calculated one from the Materials Project"}, "values": {"binding_energy_from_the_valence_band_top_eV": 40.71, "binding_energy_shift_eV": -0.99, "initial_state_part_eV": -1.36, "screening_part_eV": 0.37, "counted_from": "the valence band's top", "reference_counted_from": "the Fermi level"}, "ground_state": {"method": "r²SCAN", "program": "our DFT code", "energy_above_hull_meV_per_atom": 0, "magnetic_order": "none"}, "notes_on_the_results": {"notes": ["In the supercell of the reference, arsenic, the hole raises the Fermi level by 0.2 eV, so these energies may all be too low by up to that much.", "The remaining notes are on the crystal's structure and ground state.", "At its size, the gap in r²SCAN is typically 20 to 40% too narrow, by our tests, and can be under half the real one."]}, "run_times": {"this_property": ["Our DFT code, r²SCAN DFPT permittivity and Born charges with their ground state (8 atoms, 200 k-points, 11×11×11 k-mesh for the density and further k-points of its own for the field's response): 62 s on 16 vCPUs (AMD EPYC).", "pydefect, image-charge correction: 2 s on 4 vCPUs (AMD EPYC).", "Its runs, timed or not, include those on its reference."]}}